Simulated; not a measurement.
{"film": "amorphous Ga–Zn oxide (Ga:Zn = 5:1)", "defect": "one added H", "method": "Plane-wave PAW DFT in VASP 6.6.1, with the potentials In_d, Ga_d_GW, Zn, O and H, at 450 eV, in a periodic amorphous cell of about 72 metal atoms, made self-consistent at the one k-point (¼, ¼, ¼). Each run begins with a rough one in PBEsol, which in a charged cell gives a BRMIX warning, as it starts from neutral atoms. Every run is a single point at a structure that r²SCAN relaxed in our DFT code, in a cell that a learned potential had quenched. A defect's structure is a minimum from a search about one site. It needn't be the lowest there, nor its charge the stable one. The cell has one defect for about 100 O, and a uniform background cancels any charge. Its O are matched to the perfect film's by the least movement, which also names any vacant site, and a distance from the defect is from the nearest of that site and its H. r²SCAN and LAK are meta-GGAs, and HSE06 is a screened hybrid. A shift is a core electron's binding energy, as XPS sees it, less its element's mean in the perfect cell. An initial-state shift has no hole, and is that of the depth of r²SCAN's 1s level, for the metals too. A shift with the hole comes from the cost in total energy of taking an electron from one atom's O 1s, In 3d, Ga 2p or Zn 2p shell and out of the cell, while the valence electrons relax, without spin, and the atoms and the other core electrons are held. That cost less the 1s level's depth is set against its mean over eight O, or two atoms of that metal, drawn at random from the perfect cell, and the difference is added to the initial-state shift. A defect's cell is aligned with the perfect one on the levels of the half of the atoms that lie furthest from the defect. The atoms described are any hydroxyl's O, the nearest metal to any H on metal and, where electrons are trapped, the nearby metal or pair of metals whose spheres gain most s electrons in r²SCAN. Beside an H, those must also match the metals that hold the electrons in our DFT code. If that leaves no O or no metal, the most changed one is added, which is that within 4 Å whose 1s level the defect moves most, up or down. In, Ga and Zn count as bonded to O within 2.65, 2.35 and 2.5 Å, and to H within 2.45, 2.2 and 2.25, and H to O within 1.3.", "film's_making": "The film is modelled by 8 cubic, periodic and stoichiometric cells of 174 atoms, with no surface and no hydrogen of their own. A learned potential cooled each from a melt, at 10 K/ps from 1,900 to 700 K, at no pressure. r²SCAN relaxed the cells to zero pressure, though a cube keeps a shear stress of about 1 GPa, and aged them: it put a vacancy (neutral, and +2) or a proton at each O, or a hydride beside each metal atom, relaxed, undid that and relaxed again, and kept any form that was over 0.04 eV lower with no O–O or metal–metal bond. A wider search can still find lower ones. A sputtered or ALD film isn't made so, and its structure may differ.", "known_errors": "An initial-state shift can have the wrong sign beside a defect: in our first 450 or so defects, r²SCAN's hole added 0.4 to 1.0 eV at a hydroxyl, and took 0.3 to 1.0 eV from a metal with trapped electrons, 0.2 ± 0.1 from a hydride's metal and 0.1 ± 0.2 from an O beside a vacancy. Beside a charged defect that was alone, with no free carriers, the shifts would be roughly 0.2 eV higher for each positive charge and lower for each negative one, which can be 100% of them, and that isn't added. The few drawn atoms leave the zero of the shifts with a hole unsure by about 0.04 eV, or 8% of a shift of 0.5 eV. In five defects' cells, a cutoff of 600 eV or four k-points moved r²SCAN's shifts by at most 0.01 eV, or 2% of their mean size. Between gases, such shifts were within about 5% of those of PySCF with all electrons, though each metal had only two or three gases. No larger cell was tried, and no second code has repeated a film.", "lab_check": "Against hydroxyls' measured O 1s shifts in eight crystalline hydroxides and oxyhydroxides, r²SCAN's were 14% (0.16 eV) off on average, mostly too small, which passes our bar of 25%. LAK's and HSE06's were 12% off. In amorphous InGaZnO₄, ZnGa₂O₄ and ZnAl₂O₄, seven separations of O 1s from a metal's line, less the same in that metal's own oxide, were 92% (0.23 eV) off in r²SCAN, which misses that bar, though the sources themselves scatter by 0.1 to 0.3 eV. The shifts of metal–metal bonds in GaSe and InSe had the right sign and were 33% too small, but are too few for a test. No shift at a vacancy or a hydride was checked.", "series": "XPS shifts: added H atoms in amorphous Ga–Zn oxide (Ga:Zn = 5:1)", "cell": {"name": "cell 7, site 93", "atoms_with_no_defect": "Ga60 Zn12 O102", "side_Å": 12.86, "film's_density_g/cm³": 5.2}, "charge": "+1", "hydrogen_is": "a hydroxyl", "atoms_within_4_Å_of_the_defect_or_described_below,_by_their_numbers_in_this_cell,_xyz_in_Å": "H 174: 0.00 0.00 0.00; O 130: 0.15 0.69 -0.71; O 121: 0.04 -1.23 1.19; Ga 59: -0.99 -0.10 -2.06; O 73: -2.18 -0.49 -0.55; Ga 46: 1.87 1.32 -0.39; Ga 55: 0.98 -0.20 2.29; O 129: 1.74 1.24 1.48; O 124: 0.36 -1.30 -2.73; O 93: 2.73 -0.05 -1.35; Ga 18: 0.17 -3.04 1.16; O 135: -1.98 1.50 -2.19; Ga 53: -3.05 1.13 -0.64; Ga 22: -2.78 -1.86 0.47; O 133: -0.03 0.82 3.49; Ga 8: 2.15 -1.00 -2.83; O 153: -1.63 -3.32 0.55; O 150: -2.57 2.73 0.04; Ga 41: -1.34 3.18 -1.52; O 173: -2.04 -1.37 -3.05; O 82: 2.39 3.01 -0.84", "atoms": [{"line": "O 1s of atom 130", "is": "a hydroxyl's O", "neighbours_(and_how_many_O_each_metal_has)": "Ga at 1.86 Å (5 O), Ga at 1.94 Å (5 O); H at 0.997 Å", "from_the_defect_Å": 1.0, "in_the_perfect_film": "Ga at 1.78 Å (4 O), Ga at 1.87 Å (5 O), Ga at 2.09 Å (6 O)", "moved_from_there_Å": 0.75, "initial-state_shift_in_r²SCAN_eV": 0.54, "of_which_the_change_from_the_perfect_film_eV": 1.15, "shift_with_the_hole_eV": {"r²SCAN": 1.13, "LAK": 1.23, "HSE06": 1.15}}, {"line": "Ga 2p of atom 59", "is": "the most changed metal within 4 Å", "neighbours": "O at 1.88, 1.92, 1.93, 1.94 and 1.97 Å; nearest metal Ga at 2.79 Å", "from_the_defect_Å": 2.29, "in_the_perfect_film": "O at 1.87, 1.93, 1.95, 1.95 and 1.95 Å; nearest metal Ga at 2.75 Å", "moved_from_there_Å": 0.1, "initial-state_shift_in_r²SCAN_eV": 0.27, "of_which_the_change_from_the_perfect_film_eV": 0.4, "shift_with_the_hole_eV": {"r²SCAN": 0.35, "LAK": 0.33, "HSE06": 0.38}}], "other_atoms_within_4_Å": {"columns": "the atom (and its neighbours), its distance from the defect in Å, its initial-state shift in r²SCAN, and the change in that from the perfect film, in eV", "rows": ["O 121 (Ga2) 1.71 -0.25 0.33", "O 73 (Ga3) 2.30 0.01 0.16", "Ga 46 (5 O, was 4 O) 2.32 0.18 0.36", "Ga 55 (4 O) 2.50 -0.08 0.07", "O 129 (Ga3) 2.60 0.22 -0.05", "O 124 (Ga3) 3.04 0.37 0.10", "O 93 (Ga3) 3.05 0.43 -0.06", "Ga 18 (4 O) 3.26 -0.12 0.12", "O 135 (Ga3) 3.31 -0.14 0.50", "Ga 53 (4 O) 3.32 0.09 0.28", "Ga 22 (4 O) 3.38 0.43 0.08", "O 133 (Ga3) 3.59 0.74 0.02", "Ga 8 (4 O) 3.69 0.13 0.01", "O 153 (Ga3) 3.74 0.79 0.08", "O 150 (Ga3) 3.75 -0.25 0.27", "Ga 41 (5 O, was 6 O) 3.77 -0.37 0.22", "O 173 (Ga3) 3.92 0.25 0.13", "O 82 (Ga3) 3.93 0.01 0.07"]}, "initial-state_shifts_in_r²SCAN_of_the_cell's_101_O_other_than_a_hydroxyl's": {"mean_change_from_the_perfect_film_of_the_11_within_4_Å_eV": 0.14, "greatest_eV": {"here": 1.02, "at_the_same_sites_in_the_perfect_film": 0.88}, "number_over_+0.8_eV": {"here": 4, "at_the_same_sites_in_the_perfect_film": 3}}, "rough_addition_to_the_shifts_beside_the_defect_if_it_were_alone,_with_no_background_or_free_carriers,_as_a_point_charge_in_the_film's_calculated_static_permittivity_eV": 0.24, "mean_seconds_for_one_hole_on_16_vCPUs,_with_the_last_two_starting_from_r²SCAN's_orbitals": {"the start in PBEsol": 295, "r²SCAN": 315, "LAK": 354, "HSE06": 2813}, "run_times": ["r²SCAN ground state, with core levels and field gradients, in VASP, 2 runs (174 to 175 atoms): 739 to 826 s each on 16 vCPUs (AMD EPYC).", "single points with a core hole in r²SCAN, then LAK, then HSE06, in VASP, 2 runs (175 atoms): 2,989 to 4,569 s each on 16 vCPUs (AMD EPYC, Intel Xeon).", "LAK ground state, with core levels and field gradients, in VASP (175 atoms): 569 s on 16 vCPUs (AMD EPYC).", "HSE06 ground state, with core levels and field gradients, in VASP (175 atoms): 3,551 s on 16 vCPUs (Intel Xeon)."]}